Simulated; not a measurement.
{"material": "Cr(110) on SiO₂(111) (α-cristobalite structure)", "family": "metal films on oxides and halides", "design": {"metal": "Cr(110)", "substrate": "cristobalite-SiO2(111)"}, "interface": "Cr(110) on SiO₂(111) (α-cristobalite structure)", "metal_structure": "bcc", "model": "A clean film on a clean face, at 0 K. It is strained to a common cell with at least six of its atoms to a layer, and never to a smaller one or a multiple of that, even where the two lattices match, so it usually meets the face at many different sites. The work of adhesion is the work to part them, or twice the metal's surface energy if that is less. The contact angle follows from it by the Young–Dupré equation.", "method": "r²SCAN+rVV10 with PAW, in our DFT code. The learned potential PET-MAD searched for the face's reconstruction and the film's placing, and DFT relaxed the lowest that it found, with the ceramic's lower half held and the film's outer layers rigid. There is no dipole correction. The film was laid on two reconstructions. The first is from a search of the face's smallest cell, and the second is the lowest that fits this cell from further searches, of larger cells too. The work is counted from the more stable interface, which is the second, to the lower of the two bare slabs and of the two free films. The structures, the distances and the work before the sides relax are that interface's. Each material's crystal, the ceramic's surface energy and the metal's were calculated once beforehand, and aren't among this design's timed runs. The crystals are from our DFT code, and a surface energy whose method isn't given above is from our DFT code.", "check_against_measurements": {"summary": "The work of adhesion was compared with published wetting, mostly read at second hand (Harding 1970, Ogino 1973, Li 1992, Gladkikh 2015, and others). Nearly all is of liquid drops, whose works were divided by 0.78, the median ratio of the liquids' measured tensions to the calculated surface energies. On 46 pairs, changes were 0.73 J/m² off, against 0.84 for predicting none, but changes of substrate alone were no better than predicting none, and Fe, Co and Ni on silica came out about 1 J/m² too low. So the least change is supported only for a change of metal. A single contact angle, fitted to all pairs, does better, at 0.60. Pairs that reacted in the laboratory were left out, though some are allowed here, such as Ti on MgO. The angle was not scored, and the height and the barrier are unchecked. Three pairs that were found later, on Y₂O₃ and BaTiO₃, were missed by 0.4 to 0.6 J/m², and leave those figures nearly as they are. Only 16 of the listed crystals were compared, so the rest are unchecked, as are films of Sb, Bi and compounds.", "properties": {"work of adhesion": {"bar": "missed, with an error in a change of 0.73 J/m² where at most 0.45 was allowed, and 73% of signs right where 80% were needed", "least_change_taken_as_resolved": "0.8 J/m²"}}, "failed": {"a work of adhesion's change between two substrates": "an error in a change of 0.68 J/m², against a bar of 0.45 and 0.60 for predicting no change"}}, "warnings": ["This method makes chromium far too magnetic, with 2.4 to 2.8 μB inside test films and a lattice constant of 2.945 Å in our DFT code, and 2.7 μB and 2.950 Å for the crystal in VASP, against a measured 0.62 μB and 2.884 Å (as quoted by Harris-Lee et al. 2021, arXiv:2103.02532). Held nonmagnetic, in cells of other strains, its surface energy was a quarter higher, and its work to part about 0.1 J/m² higher on three oxides and 1.0 higher on one nitride. So its values needn't be real chromium's.", "The pair was screened for reactions by a potential with no spin, which can miss this metal's."], "caution": "Some of these results are doubtful; see the notes after them.", "work_of_adhesion_J_per_m2": 0.82, "work_to_part_J_per_m2": 0.82, "work_to_part_before_sides_relax_J_per_m2": 3.24, "work_to_part_by_PET_MAD_J_per_m2": 0.62, "given_back_as_sides_relax_J_per_m2": {"film": 0.05, "ceramic": 2.37}, "contact_angle_degrees": 138, "metal_surface_energy_J_per_m2": 3.13, "ceramic_surface_energy_mean_of_both_faces_J_per_m2": null, "first_layer_above_highest_ceramic_atom_angstrom": 1.38, "first_layer_to_nearest_ceramic_atom": {"Cr–Si": {"least_angstrom": 2.35, "mean_angstrom": 3.16, "film_atoms": 18, "film_atoms_near_the_least": 5, "near_means_within_angstrom": 0.35}, "Cr–O": {"least_angstrom": 1.99, "mean_angstrom": 2.56, "film_atoms": 18, "film_atoms_near_the_least": 9, "near_means_within_angstrom": 0.35}}, "in_the_top_angstrom_of_a_cell_of_the_bare_face": "6 O and 4 Si, over the 2 cells that the film spans, for the reconstruction under the film", "area_angstrom2": 105.0, "film_principal_strains": [-0.009, -0.04], "angle_as_laid_between_film_shortest_in_plane_bond_and_face_shortest_repeat_degrees": 20.0, "k_mesh": [4, 2, 1], "electron_barrier_with_HSE06_edges_eV": 2.98, "ceramic_HSE06_gap_on_its_mesh_eV": 7.63, "barrier_range_over_the_middle_atoms_eV": 1.3, "barrier_definition": "The bulk's HSE06 conduction edge, lined up on the electrostatic potential at the slab's middle atoms, less the slab's r²SCAN+rVV10 Fermi level. The range is the span of those atoms' line-ups. That span is between single sites of a thin, relaxed slab, and isn't the mean's error. In 173 test designs the innermost atoms alone moved the mean by at most about 0.25 eV.", "crystals": ["SiO₂ is indexed in P41212, with a = 4.897 Å, c = 6.746 Å, as DFT relaxed it. It started from the Crystallography Open Database's entry 9009686, which PET-MAD relaxed first."], "structure_relaxed_by_PET_MAD": {"cell_angstrom": [[6.925, 0.0, 0.0], [0.0, 15.165, 0.0], [0.0, 0.0, 30.431]], "elements": ["Si", "Si", "O", "O", "O", "O", "O", "O", "Si", "Si", "O", "O", "O", "O", "O", "O", "Si", "Si", "O", "O", "Si", "Si", "O", "O", "Si", "Si", "O", "O", "O", "O", "O", "O", "Si", "Si", "O", "O", "O", "O", "O", "O", "Si", "Si", "O", "O", "Si", "Si", "O", "O", "Si", "Si", "O", "O", "O", "O", "O", "O", "Si", "Si", "O", "O", "O", "O", "O", "O", "Si", "Si", "O", "O", "Si", "Si", "O", "O", "Si", "Si", "O", "O", "O", "O", "O", "O", "Si", "Si", "O", "O", "O", "O", "O", "O", "Si", "Si", "O", "O", "Si", "Si", "O", "O", "Cr", "Cr", "Cr", "Cr", "Cr", "Cr", "Cr", "Cr", "Cr", "Cr", "Cr", "Cr", "Cr", "Cr", "Cr", "Cr", "Cr", "Cr", "Cr", "Cr", "Cr", "Cr", "Cr", "Cr", "Cr", "Cr", "Cr", "Cr", "Cr", "Cr", "Cr", "Cr", "Cr", "Cr", "Cr", "Cr", "Cr", "Cr", "Cr", "Cr", "Cr", "Cr", "Cr", "Cr", "Cr", "Cr", "Cr", "Cr", "Cr", "Cr", "Cr", "Cr", "Cr", "Cr", "Cr", "Cr", "Cr", "Cr", "Cr", "Cr", "Cr", "Cr", "Cr", "Cr", "Cr", "Cr", "Cr", "Cr", "Cr", "Cr", "Cr", "Cr"], "positions_angstrom": [[4.87, 2.553, 6.587], [1.407, 10.136, 6.587], [4.514, 3.784, 5.529], [1.052, 11.367, 5.529], [6.15, 6.009, 5.5], [2.687, 13.591, 5.5], [5.914, 1.303, 6.311], [2.451, 8.885, 6.311], [4.799, 5.378, 5.773], [1.336, 12.96, 5.773], [3.436, 1.876, 6.882], [6.899, 9.458, 6.882], [5.54, 3.483, 7.754], [2.077, 11.066, 7.754], [3.511, 6.26, 6.253], [0.048, 13.843, 6.253], [3.191, 7.64, 7.12], [6.654, 0.058, 7.12], [1.288, 3.142, 7.768], [4.75, 10.724, 7.768], [2.195, 1.812, 7.914], [5.657, 9.394, 7.914], [1.179, 0.565, 7.672], [4.642, 8.147, 7.672], [0.019, 3.789, 8.517], [3.481, 11.372, 8.517], [0.3, 5.366, 8.651], [3.763, 12.949, 8.651], [2.214, 7.22, 8.347], [5.677, 14.802, 8.347], [2.909, 1.812, 9.36], [6.372, 9.394, 9.36], [1.39, 6.3, 9.413], [4.853, 13.882, 9.413], [6.722, 3.077, 9.958], [3.26, 10.66, 9.958], [2.387, 5.367, 10.265], [5.85, 12.949, 10.265], [0.516, 7.231, 10.412], [3.979, 14.813, 10.412], [3.456, 1.141, 10.718], [6.918, 8.723, 10.718], [4.715, 4.555, 10.861], [1.253, 12.137, 10.861], [5.622, 3.244, 11.119], [2.16, 10.826, 11.119], [4.715, 1.932, 11.377], [1.253, 9.515, 11.377], [3.463, 5.339, 11.508], [0.0, 12.921, 11.508], [3.763, 6.884, 11.848], [0.466, 14.442, 11.73], [2.364, 1.098, 11.868], [5.676, 8.784, 11.714], [6.331, 3.616, 12.524], [2.851, 11.038, 12.638], [1.29, 0.259, 12.678], [4.779, 7.841, 12.625], [2.839, 4.501, 12.747], [6.372, 12.365, 12.955], [5.778, 6.856, 13.452], [1.935, 14.605, 13.935], [0.326, 1.332, 13.321], [3.956, 8.863, 13.551], [6.738, 2.761, 13.809], [3.445, 10.328, 13.971], [2.535, 5.947, 14.841], [5.342, 13.863, 15.017], [2.424, 4.378, 14.303], [5.878, 12.379, 14.511], [0.995, 3.642, 14.514], [4.642, 11.286, 14.613], [6.081, 7.004, 15.019], [1.89, 15.206, 15.444], [2.83, 1.332, 15.561], [7.248, 8.106, 15.188], [5.49, 2.293, 14.712], [2.311, 9.933, 15.164], [3.493, 3.639, 15.216], [0.254, 12.148, 15.539], [4.257, 2.282, 15.778], [1.438, 8.878, 16.06], [6.281, 5.529, 15.668], [2.203, 13.915, 16.426], [4.828, 0.88, 16.721], [2.368, 7.667, 16.739], [5.086, 3.286, 17.03], [0.741, 9.369, 17.455], [5.642, 4.883, 17.052], [1.354, 12.497, 16.768], [0.346, 0.377, 15.881], [4.696, 7.587, 15.66], [3.406, 6.664, 15.989], [5.838, 14.871, 16.202], [4.028, 5.592, 17.037], [5.968, 14.016, 17.619], [2.159, 16.944, 18.98], [4.434, 18.592, 18.986], [2.143, 22.113, 18.931], [6.722, 20.5, 19.045], [4.433, 23.797, 19.031], [2.102, 27.129, 18.917], [6.695, 25.588, 18.891], [4.459, 28.831, 18.93], [6.753, 15.396, 18.966], [2.21, 14.374, 18.863], [4.346, 16.232, 18.848], [2.096, 19.602, 19.02], [6.722, 17.838, 18.896], [4.466, 21.26, 18.967], [2.156, 24.687, 18.945], [6.876, 22.905, 18.913], [4.459, 26.329, 19.045], [6.806, 27.883, 18.902], [3.298, 15.324, 20.839], [5.606, 17.031, 20.872], [3.306, 20.412, 20.846], [7.928, 18.721, 20.819], [5.617, 22.126, 20.919], [3.309, 25.494, 20.886], [7.921, 23.795, 20.833], [5.597, 27.162, 20.875], [7.922, 28.82, 20.855], [7.928, 16.156, 20.822], [3.298, 17.84, 20.86], [7.941, 21.299, 20.936], [5.594, 19.561, 20.88], [3.32, 22.961, 20.849], [7.9, 26.294, 20.89], [5.615, 24.613, 20.832], [3.286, 28.0, 20.907], [5.596, 14.52, 20.817], [2.142, 17.036, 22.849], [4.45, 18.721, 22.849], [2.142, 22.091, 22.849], [6.758, 20.406, 22.849], [4.45, 23.776, 22.849], [2.142, 27.146, 22.849], [6.758, 25.461, 22.849], [4.45, 28.831, 22.849], [6.758, 15.351, 22.849], [2.142, 14.508, 22.849], [4.45, 16.194, 22.849], [2.142, 19.564, 22.849], [6.758, 17.878, 22.849], [4.45, 21.248, 22.849], [2.142, 24.618, 22.849], [6.758, 22.934, 22.849], [4.45, 26.304, 22.849], [6.758, 27.988, 22.849], [3.296, 15.351, 24.931], [5.604, 17.036, 24.931], [3.296, 20.406, 24.931], [7.913, 18.721, 24.931], [5.604, 22.091, 24.931], [3.296, 25.461, 24.931], [7.913, 23.776, 24.931], [5.604, 27.146, 24.931], [7.913, 28.831, 24.931], [7.913, 16.194, 24.932], [3.296, 17.878, 24.932], [7.913, 21.248, 24.932], [5.604, 19.564, 24.932], [3.296, 22.934, 24.932], [7.913, 26.304, 24.932], [5.604, 24.618, 24.932], [3.296, 27.988, 24.932], [5.604, 14.508, 24.932]]}, "structure_relaxed_by_DFT": {"cell_angstrom": [[6.925, 0.0, 0.0], [0.0, 15.165, 0.0], [0.0, 0.0, 30.431]], "elements": ["Si", "Si", "O", "O", "O", "O", "O", "O", "Si", "Si", "O", "O", "O", "O", "O", "O", "Si", "Si", "O", "O", "Si", "Si", "O", "O", "Si", "Si", "O", "O", "O", "O", "O", "O", "Si", "Si", "O", "O", "O", "O", "O", "O", "Si", "Si", "O", "O", "Si", "Si", "O", "O", "Si", "Si", "O", "O", "O", "O", "O", "O", "Si", "Si", "O", "O", "O", "O", "O", "O", "Si", "Si", "O", "O", "Si", "Si", "O", "O", "Si", "Si", "O", "O", "O", "O", "O", "O", "Si", "Si", "O", "O", "O", "O", "O", "O", "Si", "Si", "O", "O", "Si", "Si", "O", "O", "Cr", "Cr", "Cr", "Cr", "Cr", "Cr", "Cr", "Cr", "Cr", "Cr", "Cr", "Cr", "Cr", "Cr", "Cr", "Cr", "Cr", "Cr", "Cr", "Cr", "Cr", "Cr", "Cr", "Cr", "Cr", "Cr", "Cr", "Cr", "Cr", "Cr", "Cr", "Cr", "Cr", "Cr", "Cr", "Cr", "Cr", "Cr", "Cr", "Cr", "Cr", "Cr", "Cr", "Cr", "Cr", "Cr", "Cr", "Cr", "Cr", "Cr", "Cr", "Cr", "Cr", "Cr", "Cr", "Cr", "Cr", "Cr", "Cr", "Cr", "Cr", "Cr", "Cr", "Cr", "Cr", "Cr", "Cr", "Cr", "Cr", "Cr", "Cr", "Cr"], "positions_angstrom": [[4.87, 2.553, 6.587], [1.407, 10.136, 6.587], [4.514, 3.784, 5.529], [1.052, 11.367, 5.529], [6.15, 6.009, 5.5], [2.687, 13.591, 5.5], [5.914, 1.303, 6.311], [2.451, 8.885, 6.311], [4.799, 5.378, 5.773], [1.336, 12.96, 5.773], [3.436, 1.876, 6.882], [6.899, 9.458, 6.882], [5.54, 3.483, 7.754], [2.077, 11.066, 7.754], [3.511, 6.26, 6.253], [0.048, 13.843, 6.253], [3.191, 7.64, 7.12], [6.654, 0.058, 7.12], [1.288, 3.142, 7.768], [4.75, 10.724, 7.768], [2.195, 1.812, 7.914], [5.657, 9.394, 7.914], [1.179, 0.565, 7.672], [4.642, 8.147, 7.672], [0.019, 3.789, 8.517], [3.481, 11.372, 8.517], [0.3, 5.366, 8.651], [3.763, 12.949, 8.651], [2.214, 7.22, 8.347], [5.677, 14.802, 8.347], [2.909, 1.812, 9.36], [6.372, 9.394, 9.36], [1.39, 6.3, 9.413], [4.853, 13.882, 9.413], [6.722, 3.077, 9.958], [3.26, 10.66, 9.958], [2.387, 5.367, 10.265], [5.85, 12.949, 10.265], [0.516, 7.231, 10.412], [3.979, 14.813, 10.412], [3.456, 1.141, 10.718], [6.918, 8.723, 10.718], [4.715, 4.555, 10.861], [1.253, 12.137, 10.861], [5.622, 3.244, 11.119], [2.16, 10.826, 11.119], [4.715, 1.932, 11.377], [1.253, 9.515, 11.377], [3.463, 5.339, 11.508], [0.0, 12.921, 11.508], [3.756, 6.89, 11.82], [0.467, 14.444, 11.699], [2.356, 1.096, 11.848], [5.669, 8.786, 11.697], [6.359, 3.627, 12.496], [2.868, 11.039, 12.613], [1.286, 0.253, 12.667], [4.775, 7.84, 12.614], [2.833, 4.492, 12.727], [6.37, 12.344, 12.925], [5.781, 6.845, 13.408], [1.94, 14.596, 13.907], [0.311, 1.334, 13.267], [3.948, 8.858, 13.529], [6.74, 2.759, 13.786], [3.444, 10.326, 13.959], [2.533, 5.943, 14.814], [5.353, 13.863, 14.958], [2.421, 4.375, 14.291], [5.885, 12.372, 14.493], [0.995, 3.63, 14.493], [4.653, 11.272, 14.587], [6.093, 6.98, 14.981], [1.893, 15.209, 15.42], [2.846, 1.327, 15.505], [7.27, 8.076, 15.135], [5.466, 2.291, 14.633], [2.304, 9.93, 15.12], [3.49, 3.638, 15.188], [0.27, 12.136, 15.484], [4.266, 2.28, 15.739], [1.438, 8.868, 16.024], [6.27, 5.494, 15.597], [2.176, 13.929, 16.422], [4.848, 0.871, 16.651], [2.395, 7.682, 16.701], [5.088, 3.265, 16.974], [0.732, 9.388, 17.386], [5.672, 4.861, 17.008], [1.401, 12.429, 16.709], [0.348, 0.396, 15.804], [4.71, 7.566, 15.617], [3.417, 6.656, 15.961], [5.859, 14.866, 16.151], [4.036, 5.58, 17.005], [5.995, 13.999, 17.538], [2.115, 17.008, 18.932], [4.402, 18.692, 18.958], [2.152, 22.104, 18.906], [6.734, 20.438, 19.068], [4.432, 23.792, 18.992], [2.09, 27.107, 18.945], [6.686, 25.538, 18.852], [4.464, 28.856, 18.946], [6.722, 15.347, 18.996], [2.159, 14.45, 18.753], [4.396, 16.22, 18.761], [2.096, 19.571, 18.965], [6.742, 17.899, 18.865], [4.443, 21.24, 18.968], [2.1, 24.622, 18.97], [6.778, 22.938, 18.883], [4.405, 26.314, 18.915], [6.783, 27.939, 18.897], [3.277, 15.337, 20.997], [5.587, 17.036, 21.017], [3.277, 20.411, 21.038], [7.897, 18.726, 21.032], [5.596, 22.108, 21.055], [3.275, 25.486, 21.041], [7.896, 23.789, 21.035], [5.584, 27.142, 21.014], [7.904, 28.824, 21.014], [7.905, 16.193, 21.012], [3.28, 17.851, 21.03], [7.909, 21.277, 21.057], [5.577, 19.568, 21.058], [3.287, 22.948, 21.042], [7.879, 26.31, 21.028], [5.588, 24.631, 21.014], [3.268, 28.001, 21.019], [5.585, 14.507, 21.037], [2.125, 17.042, 23.137], [4.434, 18.727, 23.137], [2.125, 22.097, 23.137], [6.742, 20.412, 23.137], [4.434, 23.782, 23.137], [2.125, 27.152, 23.137], [6.742, 25.467, 23.137], [4.434, 28.837, 23.137], [6.742, 15.357, 23.137], [2.125, 14.514, 23.138], [4.434, 16.199, 23.138], [2.125, 19.569, 23.138], [6.742, 17.884, 23.138], [4.434, 21.254, 23.138], [2.125, 24.624, 23.138], [6.742, 22.939, 23.138], [4.434, 26.309, 23.138], [6.742, 27.994, 23.138], [3.28, 15.357, 25.22], [5.588, 17.042, 25.22], [3.28, 20.412, 25.22], [7.896, 18.727, 25.22], [5.588, 22.097, 25.22], [3.28, 25.467, 25.22], [7.896, 23.782, 25.22], [5.588, 27.152, 25.22], [7.896, 28.837, 25.22], [7.896, 16.199, 25.22], [3.28, 17.884, 25.22], [7.896, 21.254, 25.22], [5.588, 19.569, 25.22], [3.28, 22.939, 25.22], [7.896, 26.309, 25.22], [5.588, 24.624, 25.22], [3.28, 27.994, 25.22], [5.588, 14.514, 25.22]]}, "notes_on_the_results": {"warnings": ["The ceramic's top, from which the height is taken, is at its highest O, and 0.37 Å above the bare face's. Of the atoms in its outer 1 Å, 3 of 7 O have risen by 0.37 Å, 2 of 4 Si have risen by 0.35 to 0.65 Å, 3 of 7 O have sunk by 0.16 to 0.30 Å and 2 of 4 Si have sunk by 0.13 to 0.32 Å. The rest have kept their heights within 0.1 Å.", "The face's reconstructions come from short searches, so the film or the bare face may prefer yet another."], "why_null": "Values of ceramic_surface_energy_mean_of_both_faces_J_per_m2 that aren't known to be sound are left out."}, "run_times": ["search of a film's placings with PET-MAD (168 atoms): 191 s on 16 vCPUs (Intel Xeon).", "r²SCAN+rVV10 relaxation of a slab in our DFT code (168 atoms): 1,833 s on 60 vCPUs (Intel Xeon).", "r²SCAN+rVV10 relaxation of a slab in our DFT code, 6 runs (72 to 96 atoms): 37 to 795 s each on 16 vCPUs (AMD EPYC).", "r²SCAN+rVV10 single point of a bare slab in our DFT code, 2 runs (96 atoms): 33 to 66 s each on 16 vCPUs (AMD EPYC, Intel Xeon).", "r²SCAN+rVV10 single point of a bare film, with spin, in our DFT code, 2 runs (72 atoms): 176 to 261 s each on 16 vCPUs (Intel Xeon).", "r²SCAN+rVV10 single point of a joined cell, with spin, in our DFT code, 2 runs (168 atoms): 284 to 654 s each on 32 vCPUs (AMD EPYC, Intel Xeon).", "r²SCAN+rVV10 single point of a crystal in our DFT code (12 atoms): 40 s on 16 vCPUs (Intel Xeon).", "HSE06 single point of a crystal in our DFT code (12 atoms): 16 s on 16 vCPUs (Intel Xeon).", "search of a film's placings with PET-MAD (168 atoms): 330 s on 16 vCPUs (AMD EPYC).", "r²SCAN+rVV10 relaxation of a joined cell, with spin, in our DFT code (168 atoms): 1,426 s on 32 vCPUs (AMD EPYC).", "r²SCAN+rVV10 relaxation of a bare slab in our DFT code, 3 runs (96 atoms): 68 to 1,892 s each on 16 vCPUs (AMD EPYC, Intel Xeon).", "r²SCAN+rVV10 relaxation of a bare film, with spin, in our DFT code, 3 runs (72 atoms): 846 to 1,132 s each on 16 vCPUs (AMD EPYC, Intel Xeon)."]}